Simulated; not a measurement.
{"formula": "Cr3Se4", "space_group": "P-3m1", "property": "optical response and colour of a metal", "method": {"name": "r²SCAN+rVV10", "program": "dft", "known_error": "In our tests on 21 metals, its reflectance near 633 nm missed the measured one by 4 percentage points in the median, but by 19 to 28 in copper, TiN and AuAl₂, and in an earlier test by 38 in VN."}, "notes": ["The spectrum is that of independent particles, without local fields or spin–orbit coupling. The free electrons' damping isn't calculated, but taken as 0.1 eV. The transitions between bands are smeared by 0.1 eV, and their lifetimes, which would smooth peaks and dips, are left out.", "A reflectance is a flat surface's at normal incidence, and the colour is that of its mirror reflection in daylight. They and ε are means over polarisations. The film is free-standing and has that mean ε, and the sunlight is AM1.5G. The sphere is far smaller than the wavelength, and a value for a range is a mean over photon energy. The dip is the lowest clear local minimum from 390 to 750 nm, and its place is only rough.", "These are the figures of the magnetic order that is given, and can change much with that order. The plasma energy and colour can be far off if the moments are false. Local fields would change ε most for light polarised perpendicular to its layers.", "The lowest plasmon is taken as the first energy at which ε₁ rises through zero with an ε₂ under 2, or under 5 if that zero is sharp. The strongest peak of energy loss can lie far higher. Over 8 eV ε₁ often grazes zero, so the plasmon can be many eV wide, and another zero could have counted. Its energy hasn't been tested against measurement.", "The remaining notes are on the crystal's structure and ground state.", "Without a U, r²SCAN+rVV10 can turn an insulating sulfide or selenide with moments into a metal, as r²SCAN did GaV₄S₈ in our tests, though most such metals had no gap in HSE06 either.", "r²SCAN+rVV10 can give a metal moments that are too large, or that the real one lacks, and can choose the wrong order.", "r²SCAN's large moments on Cr made several metals' volumes over 5% too large in our tests."], "caution": "The crystal's structure or ground state is in some doubt; see the notes after the results.", "structure": {"cell": {"a": 3.664, "c": 11.931}, "sites": [["Cr", "1a", 0, 0, 0], ["Cr", "2c", 0, 0, 0.2666], ["Se", "2d", "1/3", "2/3", 0.1295], ["Se", "2d", "1/3", "2/3", 0.626]], "relaxed_in": "r²SCAN+rVV10", "starting_structure": "a calculated one from the Alexandria database"}, "values": {"unscreened_plasma_energy_of_free_electrons_eV": 1.5, "least_unscreened_plasma_energy_over_polarisations_eV": 1.04, "polarisation_of_plasmon_and_onset": "across c", "lowest_plasmon_eV": 19.74, "interband_onset_eV": null, "reflectance_percent": {"450 nm": 32, "550 nm": 28, "633 nm": 29, "650 nm": 31}, "permittivity_at_633_nm": {"ε1": 4.9, "ε2": 6.3}, "dip_in_reflectance": {"wavelength_nm": 520, "reflectance_percent": 28}, "interband_ε2": {"0.5 eV": 16, "0.75 eV": 15, "1 eV": 11, "1.25 eV": 18, "1.5 eV": 16, "2 eV": 6.6, "3 eV": 7.9, "5 eV": 7.8}, "colour_CIELAB": {"L*": 61, "a*": 3, "b*": -4, "C*": 5}, "sunlight_absorbed_by_an_opaque_piece_percent": 62, "daylight_through_a_10_nm_film_percent": 51, "width_of_hyperbolic_range_eV": 0.0, "absorption_of_a_small_sphere_in_water_um2_per_um3": {"400 to 700 nm": 14, "700 to 1350 nm": 6.4}, "mean_interband_ε2_from_800_to_2500_nm": 15}, "ground_state": {"method": "r²SCAN+rVV10", "program": "dft", "energy_above_hull_meV_per_atom": 67, "magnetic_order": "ferromagnetic"}, "notes_on_the_results": {"notes": ["The free electrons' plasma energy is 1.50 eV (1.7 across c and 1.0 along c). The plasmon is given for light polarised across c, where the crystal conducts best. That polarisation's ε₁ first rises through zero at 0.35 eV, but with an ε₂ of 15 that is too damped to count as a plasmon. The lowest zero that is sharp, or has little loss, is the plasmon at 19.74 eV. By axis, the lowest plasmons are: none under 8 eV (a zero at 0.35 eV is too damped) across c and 1.93 eV (a zero at 0.12 eV is too damped) along c.", "Up to 8 eV, the mean ε₂ of the transitions between bands has local peaks of 16 at 0.5 eV, 21 at 1.4 eV and 11 at 3.9 eV. For light polarised across c, the ε₂ of the transitions between bands is already over 1 at 0.3 eV, the lowest energy that is looked at, so no onset is given. A clear window, in which it stays under 1 just above the plasmon, is looked for only where the plasmon lies under 5 eV.", "At 633 nm, depending on the polarisation, it reflects 32% across c and 22% along c, a contrast of 9 points by the unrounded values.", "Between 0.5 and 5 eV, a small sphere of it in water absorbs with its most prominent peak at 1.84 eV, where its cross-section for each volume is 22 μm² per μm³ and ε is −2.4 + 4.4i for the polarisation that absorbs most. By 5 eV that cross-section has risen further, to 44. The sphere's plasmon needs ε₁ near −3.5 and a small ε₂.", "From 1.40 eV to 1.93 eV, ε₁ is negative for one polarisation and positive for another, and that is the widest of several such stretches. But to count as hyperbolic it has to be larger in size than ε₂ in both, and no such range is 0.05 eV wide. Within that stretch it comes nearest at 1.82 eV, where ε is 5.3 + 8.6i across c and −3.0 + 4.7i along c.", "The remaining notes are on the crystal's structure and ground state.", "The crystal lies 67 meV per atom above another structure of this formula, one from the Materials Project in space group C2/m.", "The Cr ions lie on a symmetry axis and, by a rough count from the net moment, may have their d level partly filled, and no run started from a Jahn–Teller distortion that alternates from ion to ion. So r²SCAN+rVV10 could have missed a gap that needs such a distortion, or an order of the orbitals or charges."]}, "run_times": {"this_property": ["r²SCAN+rVV10 single point with independent-particle optics (7 atoms, 882 k-points, 115 bands, k·p interpolation between the k-points, spin-polarised): 88 s on 16 vCPUs (Intel Xeon)."]}}